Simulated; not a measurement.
{"formula": "Ca4GeI4", "space_group": "C2/m", "property": "relaxed structure and formation energy", "method": {"name": "r²SCAN+rVV10", "program": "our DFT code"}, "notes": ["A learned potential took the relaxation's first steps, and DFT finished it. No distortion of lower symmetry was looked for, except any that an order of spins or orbitals brings, so the crystal may be unstable against one.", "The values with spin–orbit coupling rest on a further run, with no atom moved. All the others leave it out. In our tests on six compounds, our DFT code and VASP differed by 0.01 eV per atom on average in the coupling's effect on the formation energy.", "The hull is built from a list of measured and predicted phases of these elements, in the same method. Most of those were relaxed by a learned potential and then loosely by DFT, which in a few left the potential's cell as it was.", "A label such as Ca1 counts that element's sites, in the structure's order.", "The formation energy is relative to fcc Ca, diamond Ge and solid I₂.", "Our list of phases has no other structure of this formula, so none was compared."], "caution": "Some of these results are doubtful; see the notes after them.", "values": {"formation_energy_eV_per_atom": -1.504, "energy_above_hull_meV_per_atom": 0, "cohesive_energy_eV_per_atom": 3.59, "band_gap_eV": 0.78, "gap_is_direct": false, "least_direct_gap_eV": 0.87, "density_g_per_cm3": 3.93, "volume_Å3_per_atom": 34.73, "magnetic_order": "none", "formation_energy_with_spin_orbit_eV_per_atom": -1.491, "band_gap_with_spin_orbit_eV": 0.78, "least_direct_gap_with_spin_orbit_eV": 0.87, "dimensions_of_bonding": 3, "is_polar": false, "nearest_neighbours_Å": {"Ca–Ge": 2.84, "Ca–I": 3.19}, "neighbours": {"Ca1": "1 Ge at 2.84 Å and 5 I (2 at 3.19 and 3 at 3.26 Å)", "Ca2": "2 Ge at 2.91 Å (100° apart) and 4 I (1 at 3.27, 1 at 3.28 and 2 at 3.38 Å)", "Ge": "6 Ca (2 at 2.84 and 4 at 2.91 Å) [octahedron, angles 80 to 100°]", "I1": "5 Ca (2 at 3.26, 1 at 3.28 and 2 at 3.38 Å)", "I2": "4 Ca (2 at 3.19, 1 at 3.26 and 1 at 3.27 Å)"}, "shortest_distances_of_other_pairs_Å": {"Ca–Ca": 3.76}, "lowest_mixture_of_other_formulas": [{"formula": "Ca3GeI2", "space_group": "Fddd", "share_of_atoms": 0.667, "formation_energy_eV_per_atom": -1.296, "structure_is_by_analogy": true}, {"formula": "CaI2", "space_group": "P-3m1", "share_of_atoms": 0.333, "formation_energy_eV_per_atom": -1.849, "structure_is_from": "the Materials Project"}], "energy_above_that_mixture_meV_per_atom": -24}, "structure": {"cell": {"a": 14.936, "b": 4.446, "c": 10.883, "beta": 120.13}, "sites": [["Ca", "4i", 0.18, 0, 0.2744], ["Ca", "4i", 0.4183, 0, 0.0866], ["Ge", "2a", 0, 0, 0], ["I", "4i", 0.1916, 0, 0.7949], ["I", "4i", 0.3919, 0, 0.5833]], "relaxed_in": "r²SCAN+rVV10", "before_relaxation": {"source": "a guess, made by putting other elements into another crystal's structure, and relaxing or resizing it with learned potentials", "space_group": "C2/m", "cell": {"a": 15.162, "b": 4.469, "c": 10.986, "beta": 120.33}, "sites": [["Ca", "4i", 0.1794, 0, 0.2722], ["Ca", "4i", 0.4201, 0, 0.0874], ["Ge", "2a", 0, 0, 0], ["I", "4i", 0.1938, 0, 0.7976], ["I", "4i", 0.39, 0, 0.5844]]}}, "notes_on_the_results": {"notes": ["Through its 5 I, Ca1 shares edges with 5 Ca, and corners with 7 Ca (Ca–I–Ca 77 to 172°). Through its 4 I, Ca2 shares edges with 3 Ca, and corners with 9 Ca (Ca–I–Ca 77 to 172°). That count leaves out Ge.", "The relaxed crystal is itself among the listed phases, one built by analogy with a form of Sr₄GeI₄.", "No moments survive from a start with parallel spins.", "The band gap is indirect, from Γ to the zone-boundary point k = (1, 0, 0). The least direct gap lies at the zone-boundary point k = (1, 0, 0). Here k is in the reciprocal axes of the conventional cell.", "At its size, the gap in r²SCAN+rVV10 is typically 20 to 40% too narrow, by our tests, and can be under half the real one."], "on_the_method": {"known_error": "On compounds with a large volume per atom in our tests, it missed measured formation enthalpies by 0.06 eV per atom and volumes by 1.7% on average. Its competing phases and elements may have used any of our builds. Put on one zero, their energies agreed within 0.13 meV per atom in nine of ten, but about one magnetic run in fifty ended in another state."}}, "run_times": {"relaxation_and_ground_state": ["The learned potential PET-MAD, first guess at the structure, which DFT may not use (9 atoms): 13 s on 4 vCPUs (Intel Xeon).", "Our DFT code, r²SCAN+rVV10 single point, 2 runs (9 atoms): 17 s (48 k-points) and 23 s (30 k-points, spin-polarised) on 4 vCPUs (Intel Xeon).", "Our DFT code, r²SCAN+rVV10 single point (9 atoms, 144 k-points): 6 s on 16 vCPUs (Intel Xeon).", "Our DFT code, r²SCAN+rVV10 relaxation (9 atoms, 81 k-points, 6 steps): 12 s on 16 vCPUs (AMD EPYC).", "Our DFT code, r²SCAN+rVV10 single point with band energies (9 atoms, 81 k-points, bands at 132 k-points): 29 s on 16 vCPUs (Intel Xeon).", "Our DFT code, r²SCAN+rVV10 single point with band energies (9 atoms, 81 k-points, bands at 18 k-points): 43 s on 4 vCPUs (Intel Xeon).", "Our DFT code, r²SCAN+rVV10+SOC single point with band energies (9 atoms, 48 k-points, bands at 11 k-points): 13 s on 16 vCPUs (Intel Xeon).", "Together these used 22 vCPU-minutes."]}}